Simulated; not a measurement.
{"formula": "Au6GaSn", "space_group": "R-3", "property": "plasma frequency and Fermi velocity", "method": {"name": "r²SCAN", "program": "The DFT code and BoltzTraP2 26.3.1", "known_error": "In our tests on 28 metals, its plasma frequencies missed the measured ones by 13% in the median and were mostly too high, most of all in the magnets Fe and FeSn, at 1.7 and 2.6 times the measured."}, "notes": ["BoltzTraP2 interpolated the bands from 5101 irreducible k-points. The sums over the Fermi surface are at 300 K, without spin–orbit coupling. The plasma frequency is Drude's, unscreened. All electrons are taken to have one mean free path λ, which isn't calculated. Correlations that make electrons heavier are left out."], "structure": {"cell": {"a": 7.54, "c": 9.104}, "sites": [["Au", "18f", 0.0342, 0.2456, 0.2123], ["Ga", "3a", 0, 0, 0], ["Sn", "3b", 0, 0, 0.5]], "relaxed_in": "r²SCAN", "starting_structure": "a calculated one from the Alexandria database"}, "values": {"plasma_frequency_eV": 5.64, "rms_fermi_velocity_1e5_m_per_s": 10.2, "resistivity_times_mean_free_path_1e-16_ohm_m2": 17.4}, "ground_state": {"method": "r²SCAN", "program": "dft", "energy_above_hull_meV_per_atom": 70, "magnetic_order": "none"}, "notes_on_the_results": {"notes": ["On their own k-mesh, these sums have 0.22 states per eV and atom at the Fermi level.", "The resistivity times λ is 17.7 × 10⁻¹⁶ Ω m² in the ab plane and 16.8 along c, with a harmonic mean of 17.4.", "The remaining notes are on the crystal's structure and ground state.", "The crystal's relaxation began in space group P-1 with 8 atoms in the primitive cell, and ended within 0.03 Å of the higher symmetry of space group R-3."]}, "run_times": {"this_property": ["r²SCAN single point with band energies, 12 runs (8 atoms, 288 k-points): from 13 s (bands at 320 k-points) to 32 s (bands at 918 k-points) on 16 vCPUs (AMD EPYC), summing to 4.7 min.", "BoltzTraP2, band interpolation and Boltzmann transport, 3 runs (8 atoms, 4 bands): from 12 s (246 irreducible k-points) to 19 s (1,837 irreducible k-points) on 4 vCPUs (AMD EPYC), summing to 43 s.", "BoltzTraP2, band interpolation and Boltzmann transport (8 atoms, 4 bands, 5,101 irreducible k-points): 53 s on 32 vCPUs (Intel Xeon).", "Together these used 1.8 vCPU-hours."]}}